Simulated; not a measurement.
{"formula": "BaIn2O4", "space_group": "P2_1/c", "property": "point defect", "of": {"defect": "interstitial H"}, "method": {"name": "DD-RSH-CAM supercell at one k-point, with the atoms relaxed from where r²SCAN left them after a search in PBEsol, and corrected for its size, with r²SCAN's changes of energy in a larger supercell of 224 atoms", "program": "VASP 6.6.1, with our DFT code for the band gap and the permittivities, and pydefect 0.10.1 for the correction", "known_error": "Hydrogen's levels were 0.13 eV from measured ones on average in eight semiconductors; those tests had no larger supercell and no relaxation in the hybrid."}, "notes": ["Charges from +1 to −1 were calculated, in a supercell of 112 atoms whose images lie 11.7 Å apart. There, at one mean-value k-point, away from Γ, VASP relaxed 47 defect structures with PBEsol, and then, with r²SCAN, the best at each charge that the defect held. A relaxation stops, often at its first step in the second functional, once it is predicted to gain under 4 meV more in the first or 8 meV in the second, and that gain is counted. One that runs out of steps may have up to 50 meV left. The size correction (after Kumagai and Oba) uses a static permittivity of 16 to 33 by axis.", "Only its likeliest places were calculated, so a lower one may have been missed. Only the nearest neighbours are listed, so longer bonds may be left out.", "The remaining notes are on the crystal's structure and ground state.", "The gap of an oxide of Zn, Cd, In or tetravalent Sn in r²SCAN is often half the real one."], "caution": "Some of these results are doubtful; see the notes after them.", "values": {"host_band_gap_eV": 3.9, "stable_charges": [1, 0], "transition_levels": [{"charges": "+1/0", "above_valence_band_eV": 3.9, "below_conduction_band_eV": 0.0, "kind": "shallow donor"}]}, "structure": {"cell": {"a": 10.424, "b": 5.847, "c": 14.478, "beta": 110.06}, "sites": [["Ba", "4e", 0.0799, 0.2438, 0.4384], ["Ba", "4e", 0.2461, 0.7436, 0.3092], ["In", "4e", 0.0821, 0.2433, 0.1864], ["In", "4e", 0.2729, 0.7496, 0.5701], ["In", "4e", 0.3784, 0.2457, 0.6929], ["In", "4e", 0.4445, 0.2462, 0.4462], ["O", "4e", 0.0089, 0.0175, 0.2677], ["O", "4e", 0.0914, 0.6948, 0.4463], ["O", "4e", 0.1881, 0.0419, 0.6149], ["O", "4e", 0.2155, 0.5069, 0.6543], ["O", "4e", 0.2833, 0.2025, 0.8168], ["O", "4e", 0.367, 0.5755, 0.9803], ["O", "4e", 0.419, 0.0523, 0.065], ["O", "4e", 0.4614, 0.5958, 0.1917]], "relaxed_in": "r²SCAN", "starting_structure": "a calculated one from the Materials Project"}, "ground_state": {"method": "r²SCAN", "program": "our DFT code", "energy_above_hull_meV_per_atom": 20, "magnetic_order": "none"}, "notes_on_the_results": {"notes": ["VASP then relaxed the perfect cell and three of the defect's structures in DD-RSH-CAM, on the same lattice. The perfect cell's atoms moved by up to 0.10 Å, which gained 0.21 eV, and the defect's structures were given the same moves beforehand. The valence-band top is the perfect cell's highest level, moved by r²SCAN's step from its k-point to the true top. The gap of 3.90 eV is DD-RSH-CAM's by our DFT code on r²SCAN's structure, plus the 0.15 eV by which relaxing widened it at the cell's k-point. DD-RSH-CAM's share of exact exchange falls from 100% at short range to 23% at long range, which is the inverse of the crystal's electronic permittivity, and is half way between at 0.3 Å.", "With r²SCAN, VASP also relaxed the states that are stable or nearly so in a larger supercell, of 224 atoms whose images lie 14.7 Å apart, and corrected them likewise. That changed their energies by +0.02 eV at +1. DD-RSH-CAM wasn't run in that cell, and its energies at those charges are given the same changes.", "As the Fermi level rises through the gap, the defect's charge goes from +1 to 0. (+1/0) is shallow: no deeper state of its electron was found, and a hydrogen-like model with a calculated band mass of 0.29 free-electron masses binds it by under 0.01 eV. No negative state was found to be stable in the gap (though the crossing (+1/−1) lies only 0.07 eV inside the conduction band).", "Counting from the valence-band top, the study from r²SCAN's energies, in HSE06's gap of 2.7 eV, has (+1/0) shallow, under 0.01 eV from the conduction-band bottom by a hydrogen-like model.", "At a charge of +1, it has 1 O at 0.96 Å.", "At a charge of −1 it can rearrange, but the best such structure that was found misses being stable by 0.14 eV where it comes nearest: it has 1 In at 1.76 Å and 1 Ba at 2.63 Å, and one O atom has moved 0.8 Å away from it.", "In DD-RSH-CAM some of the charge is in a band at a charge of 0, so that state is left out.", "The defect's own relaxation in DD-RSH-CAM gained 0.06 eV at +1 and 0.11 eV at −1.", "From H₂ gas at 1000 K and 1 bar, whatever else that would form, H⁺ costs −2.82 eV with the Fermi level at the valence-band top.", "These further numbers aren't settled. A state at a charge of 0 isn't counted, since some of the charge is in a band. If it is counted, then by DD-RSH-CAM's own states, at +1, 0 and −1, (+1/0) lies 0.20 eV inside the conduction band. The energy of so spread an electron depends on the cell. At its one k-point, the perfect crystal's lowest empty level lies 0.67 eV above the conduction-band bottom, and the electron gains up to 0.34 eV by exchange with itself.", "A shallow level's depth isn't the hybrid's own, since the model takes its mass and permittivity from the study in r²SCAN. In our tests on nine oxides of Zn, Cd or main-group metals, DD-RSH-CAM's gap was always wider than the measured one, by 0.7 eV on average. So this gap may be too wide, and levels may lie nearer one edge or both than is given.", "The remaining notes are on the crystal's structure and ground state.", "The crystal lies 20 meV per atom above another structure of this formula, one from OQMD in space group P2_1/m."]}, "run_times": {"this_property": ["Our DFT code, r²SCAN DFPT permittivity and Born charges with their ground state (56 atoms, 18 k-points, further k-points of its own for the field's response): 5.7 min on 16 vCPUs (AMD EPYC).", "Our DFT code, RPA@r²SCAN dielectric matrix at one q-point with its ground state (56 atoms, 2 k-points, 3,458 empty bands, 100 eV screening cutoff): 11 min on 16 vCPUs (Intel Xeon).", "Our DFT code, DD-RSH-CAM single point (56 atoms, 12 k-points): 4.3 min on 32 vCPUs (AMD EPYC).", "Our DFT code, DD-RSH-CAM's screened stand-in single point with band energies (56 atoms, 12 k-points, bands at 7 k-points): 6.8 min on 32 vCPUs (AMD EPYC).", "Our DFT code, r²SCAN single point (56 atoms, 12 k-points): 59 s on 4 vCPUs (Intel Xeon Platinum 8124M).", "Our DFT code, HSE06 single point with band energies (56 atoms, 12 k-points, bands at 7 k-points): 13 min on 32 vCPUs (Intel Xeon).", "Our DFT code, r²SCAN single point with band energies (56 atoms, 30 k-points, bands at 4 k-points): 38 s on 4 vCPUs (Intel Xeon 6975P-C).", "Our DFT code, r²SCAN DFPT Γ-point phonons, permittivity and Born charges with their ground state (56 atoms, 18 k-points, further k-points of its own for the field's response): 10 min on 16 vCPUs (AMD EPYC).", "pydefect, finite-size charge corrections, 48 runs: 2 to 4 s each on 4 vCPUs, summing to 2.1 min.", "Its runs, timed or not, include those on the perfect crystal, and the semilocal search for the defect's structures."]}}